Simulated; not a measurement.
{"formula": "CsGdTeSe", "space_group": "P6_3mc", "property": "relaxed structure and formation energy", "method": {"name": "r²SCAN+rVV10", "program": "dft"}, "notes": ["A learned potential took the relaxation's first steps, and DFT finished it. No distortion of lower symmetry was looked for, except any that an order of spins or orbitals brings, so the crystal may be unstable against one.", "The values with spin–orbit coupling rest on a further run, with no atom moved and the spins started along c. All the others leave it out.", "The hull is built from a list of measured and predicted phases of these elements, in the same method. Most of those were relaxed by a learned potential and then loosely by DFT, which in a few left the potential's cell as it was.", "Our list of phases has no other structure of this formula, so none was compared.", "Its gap is called direct or indirect in the zone of the magnetic cell, which is twice as large as the crystal's primitive cell and folds its bands.", "The gap in r²SCAN+rVV10 is typically 20 to 30% too narrow, by our tests.", "With spin–orbit coupling a gap in r²SCAN+rVV10 is usually too narrow, so it needn't be nearer the real one than the gap without.", "r²SCAN+rVV10 can choose the wrong magnetic order, or give one to a crystal that really has none."], "values": {"formation_energy_eV_per_atom": -1.818, "energy_above_hull_meV_per_atom": 13, "cohesive_energy_eV_per_atom": 4.39, "band_gap_eV": 1.7, "gap_is_direct": true, "least_direct_gap_eV": 1.7, "density_g_per_cm3": 5.76, "volume_Å3_per_atom": 35.81, "magnetic_order": "antiferromagnetic", "kind_of_order_is_decided_in_this_method": true, "net_moment_μB_per_formula_unit": 0.0, "formation_energy_with_spin_orbit_eV_per_atom": -1.815, "band_gap_with_spin_orbit_eV": 1.47, "dimensions_of_bonding": 3, "is_polar": true, "nearest_neighbours_Å": {"Gd–Se": 2.94, "Gd–Te": 3.11, "Cs–Se": 3.61}, "neighbours": {"Cs": "3 Se at 3.61 Å and 3 Te at 3.73 Å [CsSe₃Te₃ trigonal prism]", "Gd": "3 Se at 2.94 Å and 3 Te at 3.11 Å [GdSe₃Te₃ octahedron, angles 87 to 97°]", "Te": "3 Gd at 3.11 Å and 3 Cs at 3.73 Å", "Se": "3 Gd at 2.94 Å and 3 Cs at 3.61 Å"}, "lowest_mixture_of_other_formulas": [{"formula": "CsGdSe2", "space_group": "P6_3/mmc", "share_of_atoms": 0.5, "formation_energy_eV_per_atom": -2.014, "structure_is_by_analogy": true}, {"formula": "CsGdTe2", "space_group": "P6_3/mmc", "share_of_atoms": 0.5, "formation_energy_eV_per_atom": -1.647, "structure_is_by_analogy": true}], "energy_above_that_mixture_meV_per_atom": 13}, "structure": {"cell": {"a": 4.385, "c": 17.203}, "sites": [["Cs", "2b", "1/3", "2/3", 0], ["Gd", "2a", 0, 0, 0.2359], ["Te", "2b", "1/3", "2/3", 0.3404], ["Se", "2b", "1/3", "2/3", 0.6496]], "relaxed_in": "r²SCAN+rVV10", "before_relaxation": {"source": "a calculated one from the Open Quantum Materials Database", "space_group": "P6_3mc", "cell": {"a": 4.427, "c": 17.312}, "sites": [["Cs", "2b", "1/3", "2/3", 0], ["Gd", "2a", 0, 0, 0.2367], ["Te", "2b", "1/3", "2/3", 0.3407], ["Se", "2b", "1/3", "2/3", 0.6512]]}}, "notes_on_the_results": {"notes": ["Through its 3 Te and 3 Se, Gd shares edges with 6 Gd. That count leaves out Cs.", "The formation energy is relative to bcc Cs, ferromagnetic hcp Gd, trigonal Te and trigonal Se."], "on_the_method": {"known_error": "On compounds with a large volume per atom in our tests, it missed measured formation enthalpies by 0.06 eV per atom and volumes by 1.7% on average. Its competing phases and elements may have used any of our builds. Put on one zero, their energies agreed within 0.13 meV per atom in nine of ten, but about one magnetic run in fifty ended in another state."}}, "run_times": {"relaxation_and_ground_state": ["The learned potential PET-OMat, first guess at the structure, which DFT may not use (8 atoms): 12 s on 4 vCPUs (Intel Xeon).", "r²SCAN+rVV10 single point, 5 runs (spin-polarised): from 19 s (8 atoms, 50 k-points, light settings) to 39 s (8 atoms, 50 k-points) on 4 vCPUs (Intel Xeon), summing to 2.4 min.", "r²SCAN+rVV10 single point, 3 runs (16 atoms, 36 k-points, spin-polarised, light settings): 12 to 20 s each on 16 vCPUs (Intel Xeon), summing to 49 s.", "r²SCAN+rVV10 relaxation (8 atoms, 50 k-points, spin-polarised, 7 steps): 91 s on 4 vCPUs (Intel Xeon).", "r²SCAN+rVV10 relaxation, 3 runs (spin-polarised): from 31 s (8 atoms, 300 k-points, 4 steps) to 78 s (16 atoms, 150 k-points, 3 steps) on 16 vCPUs (Intel Xeon), summing to 2.4 min.", "r²SCAN+rVV10 single point with band energies, 3 runs (16 atoms, spin-polarised): from 42 s (12 k-points, bands at 12 k-points) to 2.1 min (150 k-points, bands at 42 k-points) on 16 vCPUs (Intel Xeon), summing to 4.8 min.", "r²SCAN+rVV10+SOC single point with band energies, 2 runs (16 atoms, 12 k-points): 42 s (with a search for the band edges over many further k-points) and 66 s (bands at 12 k-points) on 16 vCPUs (Intel Xeon).", "Together these used 2.9 vCPU-hours."]}}